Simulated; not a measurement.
{"formula": "RbKGa2F8", "space_group": "I-4", "property": "electric field gradients and quadrupole couplings", "method": {"name": "r²SCAN", "program": "dft", "known_error": "In our tests on 74 crystals, 83 quadrupole couplings of various elements lay typically 10% from the measured ones, and within 25% four times in five, though small ones can be far off."}, "notes": ["The gradients are for atoms at rest. Vzz is the tensor's principal value of largest size. A coupling is the size of eQVzz/h, for the isotope's tabulated quadrupole moment Q (Stone, IAEA, INDC(NDS)-0833, 2021). A site's number counts its element's sites in the structure's order.", "The remaining notes are on the crystal's structure and ground state.", "The gap of a halide in r²SCAN is typically 25 to 35% too narrow, by our tests."], "structure": {"cell": {"a": 5.731, "c": 12.083}, "sites": [["Rb", "2a", 0, 0, 0], ["K", "2c", 0, 0.5, 0.25], ["Ga", "2b", 0, 0, 0.5], ["Ga", "2d", 0, 0.5, 0.75], ["F", "8g", 0.1377, 0.2181, 0.4173], ["F", "8g", 0.1559, 0.7093, 0.8302]], "relaxed_in": "r²SCAN", "starting_structure": "a calculated one from the Alexandria database"}, "values": {"sites": {"Rb": {"Vzz_1e21_V_per_m2": 0.027, "asymmetry": 0.0, "isotope": "87Rb", "quadrupole_coupling_size_MHz": 0.086, "highest_NQR_line_MHz": 0.043}, "K": {"Vzz_1e21_V_per_m2": -0.23, "asymmetry": 0.0, "isotope": "39K", "quadrupole_coupling_size_MHz": 0.342, "highest_NQR_line_MHz": 0.171}, "Ga1": {"Vzz_1e21_V_per_m2": 1.16, "asymmetry": 0.0, "Vzz_axis": "along c", "isotope": "69Ga", "quadrupole_coupling_size_MHz": 4.8, "highest_NQR_line_MHz": 2.4}, "Ga2": {"Vzz_1e21_V_per_m2": 2.35, "asymmetry": 0.0, "Vzz_axis": "along c", "isotope": "69Ga", "quadrupole_coupling_size_MHz": 9.72, "highest_NQR_line_MHz": 4.86}, "F1": {"Vzz_1e21_V_per_m2": 11.9, "asymmetry": 0.01}, "F2": {"Vzz_1e21_V_per_m2": 11.7, "asymmetry": 0.05}}}, "ground_state": {"method": "r²SCAN", "program": "dft", "energy_above_hull_meV_per_atom": 64, "magnetic_order": "none"}, "notes_on_the_results": {"notes": ["By Löwdin's projections, Ga1's p orbital along the axis of Vzz holds 0.35 electrons, and the two across it 0.35 each on average; Ga2's p orbital along the axis of Vzz holds 0.34 electrons, and the two across it 0.35 each on average. These counts move charge from anions to cations, so they compare only between sites with like neighbours, and to about 0.03 electron. In our tests an imbalance of under 0.2 electron followed the gradient poorly."]}, "run_times": {"this_property": ["r²SCAN single point with electric field gradients (12 atoms, 200 k-points): 20 s on 4 vCPUs (Intel Xeon).", "r²SCAN single point (12 atoms, 200 k-points): 31 s on 4 vCPUs (Intel Xeon).", "Together these used 3.4 vCPU-minutes."]}}